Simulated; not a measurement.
{"property": "core-level binding energies and their shifts (XPS)", "surface": "bare AlN(10-10)", "species": "SiH3(NSi2H6) (trisilylamine), after a reaction on the surface. It is split into H7NSi3 (bonded to the surface's N) and 2 × H (bonded to the surface's Al). Within the adsorbate 2 Si–H bonds opened.", "structure_from": "r²SCAN+rVV10 in our DFT code relaxed it, after a search with a learned potential. That search was for the whole adsorbate and met this product on the way, so other products may lie lower, and the barrier to it wasn't calculated. In that functional it lies at -5.32 eV from the clean slab and the free adsorbate.", "series": ["Core levels of the products of the adsorption of the monoaminosilanes on bare AlN(10-10), changing the amino group", "Core levels of the products of the adsorption of SiH3(NSi2H6) on the bare nonpolar faces of hexagonal semiconductors, changing the compound"], "slab": "The slab was cut from the bulk crystal, with 4 bilayers and a bare, relaxed back. The lowest 2 are held. Here its cell has 48 Al, 49 N, 3 Si and 9 H in all, on 0.93 nm², which makes 1.08 of the added species per nm².", "definition": "A binding energy is the energy that takes one electron out of that atom's core shell, with the other electrons relaxed and the nuclei held, as in the main line of an X-ray photoelectron spectrum (XPS). It counts from the clean face's vacuum level, with the substrate's own lines held where they are on the clean face, as spectra are aligned in practice. A measured spectrum counts from the sample's Fermi level, and so lies several eV lower, so it's the distances between the lines here, the substrate's included, that compare with one. A shift is this line less the other, so that a positive one is a higher binding energy. Its initial-state part is the change in the depth of the shell's Kohn–Sham level without a hole, and its final-state part is the rest, which is negative where the hole is better screened. Satellites, multiplets and vibrations are left out.", "method": "Plane-wave PAW DFT in VASP 6.6.1, in r²SCAN, HSE06 and PBEsol, all on that one structure, with a cutoff of 450 eV, real-space projectors, Gaussian smearing of 0.05 eV, the Γ point, and the Coulomb kernel cut off across the vacuum. The PAW files are Al_GW, N_GW, Si_GW and H. Each energy is the difference of two self-consistent total energies, with and without the hole (ΔSCF). The hole is spherical and has no spin, and the rest of the core is frozen. The runs have no spin. The electron leaves the slab. Our own classical correction turns the thin slab, with a hole in every cell, into a thick solid with one hole. It treats the hole as a charge in a layered dielectric (after Komsa and Pasquarello, Phys. Rev. Lett. 110, 095505, 2013), whose permittivity is the slab's own answer to a field in r²SCAN. With a hole the bands' fillings are held, with few or no empty bands, so VASP's warnings of too few bands and of their order are expected. The energy is minimised until a step gains under 3 meV, or for at most 16 steps (twice, if those still gain over 30), in PBEsol from the ground state's orbitals, and then in each other functional from the last one's. That aims at the state which grows out of the ground state, though where the hole pulls an empty level down, electrons can drift into it. Charges are Bader's, from critic2, and count the hole's own. They're only a rough guide to a shift, since a hole makes its atom's basin swell, and the border between two atoms of one element moves easily. So a species' gain of Bader electrons overstates what the hole draws from the slab, most of all where its atom is bonded to the surface. A bond here is a distance within about 0.4 Å of the sum of two covalent radii. For H that is 0.3 Å, so a line's fragment may be named without an H that bridges to the surface.", "scale": "The calculation gives only differences, so each functional is made to match one measured line of each element, which no shift depends on: Si 2p3/2 at 107.1 eV in SiH4 gas (our estimate from the 107.3 eV that Ozaki et al., 2016 give for Si 2p, which we take for the doublet's centre); N 1s at 405.52 eV in NH3 gas (as given by Jana and Herbert, 2023); Al 2p3/2 at 72.7 eV from the Fermi level in aluminium (as given by Preobrajenski et al., 2021), with HSE06 made to match r²SCAN on AlCl3 gas instead. ", "known_errors": "Our lab check was on OH, water and small molecules on oxides, half of them on TiO₂. r²SCAN missed 14 measured shifts between two lines of one element in one sample by 0.30 eV on average, or 11% of their mean size (HSE06 by 0.31 eV and PBEsol by 0.29 eV), and by 1.1 at most, and had the right sign in 14 of the 14 of 0.2 eV or more. It missed 4 distances between lines of unlike elements by 0.34 eV on average, or 0.16% (HSE06 by 0.26 eV and PBEsol by 0.53 eV), and by 0.5 at most. That met our own marks. It had no case like this one, with such a species on this sort of substrate, so these values' errors may be larger. The scale of Al is set in a metallic crystal, and carries over to other materials less well. On such scales r²SCAN's binding energies of gases were off from measurements by -0.1 to +0.1 eV for Sn, -1.2 to -0.3 eV for Ti, -1.1 to -0.3 eV for Cr, +0.3 to +0.4 eV for Fe and +0.2 to +0.9 eV for Co (at most 0.3%), and no other element was tested. A distance between such a line and another element's has that error too, and shifts between like compounds should be surer. On the molecules by which we chose the PAW files, r²SCAN's shifts differed on average from those of all-electron PySCF, whose whole core relaxes, by 0.18 eV for Si (7%; 6 molecules; 0.11 eV in the final-state part alone), 0.04 eV for N (1%; 8 molecules; 0.02 eV in the final-state part alone) and 0.15 eV for Al (6%; 6 molecules; 0.09 eV in the final-state part alone). In tests on a few insulators and semiconductors, a line moved by 0.03 eV on average and 0.16 at most with the holes twice as far apart, at the same coverage (21 holes, in PBEsol); by 0.03 eV on average and 0.10 at most with a thicker slab (9 holes, in PBEsol); by 0.01 eV on average and 0.08 at most with a finer k-mesh (15 holes, in PBEsol); by 0.03 eV on average and 0.13 at most with a cutoff of 600 eV and exact projectors (9 holes, in r²SCAN). Between our thin slabs of one compound, the distance of the substrate's own lines from each other varies by up to about 0.4 eV (0.7 in SrTiO₃). No shift of a surface species from a free molecule was checked against measurements, and such a one also has the error of the face's vacuum level. The lines are for this coverage, and include the field of the species in the other cells. In three PBEsol tests outside metals, a quarter of the coverage moved a line by 0.14 to 0.37 eV, or 14 to 27% of the species' change to the vacuum level. A line also depends on its structure: bonds 0.02 Å shorter moved one molecule's Hf 4f by 0.22 eV.", "substrate": {"about": "Its own lines are of a hole on one atom near the clean slab's middle, which is only 4 Å under its outermost atoms, moved by their initial-state shifts to the mean of that element's atoms there.", "binding_energy_eV": {"Al 2p3/2": {"r²SCAN": 77.53, "HSE06": 77.4, "PBEsol": 77.48}, "N 1s": {"r²SCAN": 401.11, "HSE06": 401.12, "PBEsol": 401.35}}, "electronic_permittivity_in_the_slab's_middle_in_r²SCAN": 4.3, "change_of_the_vacuum_level_from_the_clean_face's_in_r²SCAN_eV": 0.05}, "lines": [{"line": "Si 2p3/2", "atom": "Si1", "which_is": "Si in H7NSi3, bonded to 2 H and N, and to N of the surface", "atoms_like_it_with_itself": 2, "bond_lengths_ang": {"H": [1.47, 1.58], "N": [1.72], "surface N": [1.71]}, "height_over_the_clean_face's_outermost_heavy_atom_ang": 1.7, "binding_energy_eV": {"r²SCAN": 106.58, "HSE06": 106.61, "PBEsol": 106.48}, "shifts": [{"from": "free SiH3(NSi2H6)'s Si bonded to 3 H and N", "eV": {"r²SCAN": -0.58, "HSE06": -0.54, "PBEsol": -0.63}, "initial-state_part_in_r²SCAN_eV": 1.02, "final-state_part_in_r²SCAN_eV": -1.6}], "in_r²SCAN": {"bader_charge_without_and_with_the_hole_e": [2.85, 2.37], "species'_gain_of_bader_electrons_with_the_hole": 0.45, "correction_for_the_hole's_images_already_included_eV": 3.66}}, {"line": "N 1s", "atom": "N2", "which_is": "N in H7NSi3, bonded to 3 Si", "atoms_like_it_with_itself": 1, "bond_lengths_ang": {"Si": [1.72, 1.72, 1.76]}, "height_over_the_clean_face's_outermost_heavy_atom_ang": 2.5, "binding_energy_eV": {"r²SCAN": 403.01, "HSE06": 403.03, "PBEsol": 403.13}, "shifts": [{"from": "the substrate's own line", "eV": {"r²SCAN": 1.9, "HSE06": 1.9, "PBEsol": 1.78}, "initial-state_part_in_r²SCAN_eV": 1.43, "final-state_part_in_r²SCAN_eV": 0.47}, {"from": "free SiH3(NSi2H6)'s N bonded to 3 Si", "eV": {"r²SCAN": -0.86, "HSE06": -0.85, "PBEsol": -0.88}, "initial-state_part_in_r²SCAN_eV": 0.49, "final-state_part_in_r²SCAN_eV": -1.35}], "in_r²SCAN": {"bader_charge_without_and_with_the_hole_e": [-2.31, -1.73], "species'_gain_of_bader_electrons_with_the_hole": 0.22, "correction_for_the_hole's_images_already_included_eV": 3.85}}, {"line": "Si 2p3/2", "atom": "Si3", "which_is": "Si in H7NSi3, bonded to 3 H and N", "atoms_like_it_with_itself": 1, "bond_lengths_ang": {"H": [1.48, 1.48, 1.48], "N": [1.76]}, "height_over_the_clean_face's_outermost_heavy_atom_ang": 4.1, "binding_energy_eV": {"r²SCAN": 106.29, "HSE06": 106.3, "PBEsol": 106.26}, "shifts": [{"from": "free SiH3(NSi2H6)'s Si bonded to 3 H and N", "eV": {"r²SCAN": -0.86, "HSE06": -0.85, "PBEsol": -0.85}, "initial-state_part_in_r²SCAN_eV": 0.15, "final-state_part_in_r²SCAN_eV": -1.01}], "in_r²SCAN": {"bader_charge_without_and_with_the_hole_e": [2.73, 2.09], "species'_gain_of_bader_electrons_with_the_hole": 0.19, "correction_for_the_hole's_images_already_included_eV": 4.17}}, {"line": "N 1s", "atom": "N4", "which_is": "surface N bonded to 3 Al, and to Si of the species", "atoms_like_it_with_itself": 2, "bond_lengths_ang": {"Al": [1.9, 1.93, 1.99], "species Si": [1.71]}, "height_over_the_clean_face's_outermost_heavy_atom_ang": 0.1, "binding_energy_eV": {"r²SCAN": 402.17, "HSE06": 402.19, "PBEsol": 402.33}, "shifts": [{"from": "the substrate's own line", "eV": {"r²SCAN": 1.06, "HSE06": 1.07, "PBEsol": 0.98}, "initial-state_part_in_r²SCAN_eV": 0.82, "final-state_part_in_r²SCAN_eV": 0.24}], "in_r²SCAN": {"bader_charge_without_and_with_the_hole_e": [-2.39, -1.78], "correction_for_the_hole's_images_already_included_eV": 3.5}}, {"line": "Al 2p3/2", "atom": "Al5", "which_is": "surface Al bonded to H and 3 N", "atoms_like_it_with_itself": 2, "bond_lengths_ang": {"H": [1.6], "N": [1.88, 1.88, 1.99]}, "height_over_the_clean_face's_outermost_heavy_atom_ang": 0.1, "binding_energy_eV": {"r²SCAN": 77.9, "HSE06": 77.79, "PBEsol": 77.83}, "shifts": [{"from": "the substrate's own line", "eV": {"r²SCAN": 0.37, "HSE06": 0.39, "PBEsol": 0.35}, "initial-state_part_in_r²SCAN_eV": 0.21, "final-state_part_in_r²SCAN_eV": 0.16}], "in_r²SCAN": {"bader_charge_without_and_with_the_hole_e": [2.36, 2.53], "correction_for_the_hole's_images_already_included_eV": 3.48}}], "agreement_of_the_functionals": {"shifts_whose_sign_they_agree_on": 6, "shifts_whose_sign_they_disagree_on": 0, "their_mean_span": "0.06 eV, or 7% of the shifts' mean size"}, "clean_face's_top_atoms'_binding_energies_in_r²SCAN_eV": ["N bonded to 3 Al, 0.0 Å deep: 400.17", "Al bonded to 3 N, 0.2 Å deep: 78.31", "Al bonded to 4 N, 0.8 Å deep: 77.14", "N bonded to 4 Al, 0.8 Å deep: 401.69"], "structure": {"about": "In Å, with z along the outward normal. The atoms with lines are numbered, and the rest of the species and the slab's nearest atoms follow.", "cell_ang": [[10.556, 0.0, 0.0], [-4.685, 8.773, 0.0], [0.0, 0.0, 24.0]], "atoms": ["Si1 0.00 0.00 0.00", "N2 1.43 0.49 0.81", "Si3 1.76 -0.02 2.46", "N4 0.25 -0.55 -1.60", "Al5 3.92 -0.84 -1.53", "H -0.81 1.34 -0.16", "H -0.89 -0.79 0.87", "Si 2.64 1.41 0.00", "H 3.78 1.67 0.90", "H 2.00 2.84 -0.15", "H 0.55 -0.70 2.97", "H 2.93 -0.92 2.51", "H 2.03 1.18 3.29", "H 4.11 -0.97 0.05", "N 2.97 0.90 -1.60", "N 5.51 -0.58 -2.50", "N 2.78 -2.01 -2.46", "Al -1.25 2.23 -1.76", "Al 1.49 3.70 -1.76", "Al 1.35 0.67 -2.56", "Al -1.43 -0.82 -2.50", "Al 1.17 -2.30 -1.53", "H 1.17 -2.53 0.06", "N 8.28 0.87 -2.51", "N 3.20 3.79 -2.51", "N 0.47 2.32 -2.50", "Al 4.13 2.15 -2.50", "Al -1.00 5.06 -2.42", "Al 1.74 6.51 -2.42", "N 0.66 5.25 -1.68", "N 0.07 -3.49 -2.50", "N -2.47 -2.05 -1.66", "N -1.10 -1.30 -4.30", "N 1.63 0.14 -4.31", "Al 6.56 0.78 -1.87", "N -2.08 3.79 -1.68", "Al 2.53 -1.54 -4.28"]}, "run_times": ["the ground state of a slab in VASP, in PBEsol and then r²SCAN and then HSE06, with its answer to a field (109 atoms): 516 s on 16 vCPUs (Intel Xeon).", "a core hole of a slab in VASP, in PBEsol and then r²SCAN and then HSE06, 5 runs (109 atoms): 322 to 501 s each on 16 vCPUs (AMD EPYC, Intel Xeon)."]}